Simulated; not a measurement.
{"material": "amorphous SiO₂/largely crystalline HfO₂ with an oxide layer of Ge, at 3.6×10¹⁴ cations/cm²", "family": "thinner and thicker dipole layers between amorphous silica and largely crystalline hafnia", "design": {"dopant": "Ge", "codopant": null, "share": 50, "cations": 4}, "added_cations_1e14_per_cm2": {"Ge": 3.63}, "method": "Learned potentials made this structure. NEP89 quenched the two films, and PET-MAD relaxed them, and then, with every mass set to 25 u, melted the middle of the stack at 5000 K, held it at 3200 K for 4.5 ps, cooled it to 1400 K in 9 ps and then to 100 K, and relaxed it. r²SCAN at 500 eV (PAW, Γ point, dipole correction) then relaxed it for up to 12 steps, towards 0.12 eV/Å. Atoms tagged 0 stayed where the potentials put them, and those tagged 2 moved as one body. The undoped stacks' and crystalline oxides' values were calculated beforehand in the DFT code, with the same PAW files. A threshold shift is the vacuum step of a blank, which is the same stack with a layer of HfO₂, less this stack's. The blank's layer has as many cations as this one. What HSE06 adds to the blank is taken from a blank with eight. No cell was tested for whether bonds still join the silica to the hafnia.", "check_against_measurements": "At this dose the method failed its check. With La, Al and Y, mean shifts from the blank were 0.165 V off, where predicting no shift gives 0.166, though the three came out in the measured order. From the stack with no layer, which wasn't the check's zero, they were 0.05 V off. The measured values were interpolated or scaled from other doses, and the other elements and quantities are unchecked at this one. No measured shift was compared for Ge.", "limits": "There is no silicon channel, gate metal or fixed charge, and the layer was put at the interface by hand. The potentials have no explicit long-range electrostatics. PET-MAD's energies favour large dipoles more than r²SCAN's do, so it probably exaggerates differences between layers. The slab's free faces can set its gap. The melt's height is fixed by an assumed volume for each oxide, which the added thickness mostly repeats.", "note": "This is one small glass. Its step scatters from glass to glass by 0.6 to 1.2 V, depending on the layer, so only the mean of many is a prediction. A state's shares are as the DFT code divides it among the atoms, and another division would give other shares.", "zero_of_the_shifts": "The blank only adds HfO₂ to HfO₂, which should shift nothing, yet its vacuum step lies 0.21 ± 0.05 V from that of the stack with no layer, for an unknown cause. So the zero of these shifts is unsure by about that much, and those from the blank were mostly more negative than the measured ones.", "threshold_shift_of_all_cells_V": {"mean": 0.013, "standard_error": 0.075, "cells": 125, "mean_from_the_stack_with_no_layer": 0.232}, "r2SCAN": {"vacuum_step_hafnia_less_silica_eV": -0.834, "slab_gap_eV": 3.816, "highest_filled_state_shares": {"O": 0.93, "Si": 0.0, "Hf": 0.06, "Ge": 0.0}, "lowest_empty_state_shares": {"O": 0.57, "Si": 0.05, "Hf": 0.18, "Ge": 0.2}, "threshold_shift_V": -0.437, "largest_force_left_eV_per_angstrom": 0.064, "dopants": {"Ge": {"effective_coordination_number": 3.94, "oxygen_bond_angstrom": 1.756, "share_of_its_oxygens_on_Si": 0.33, "share_of_its_oxygens_on_Hf": 0.67}}, "Si_O_Si_bridges": 42, "oxygens_on_one_Si": 12, "O_O_bonds": 0}, "structure_from_the_learned_potentials": {"cell_angstrom": [10.5, 10.5, 28.0], "elements": "O Si O O O Si Si Si Si O O Si O O O O Si O O O O O O Si O Si O O O O O Si O O O O Si O O Si O O Si O Si Si O O O Si Si Si Si O Si Si O Si O O O Si Si O O O O O O O O O O Hf O O O Hf Hf Hf O O O Hf O O O O Hf Hf Hf Hf O Hf Hf O O O O O Hf Hf O O O Hf Hf Hf O O O O O O O Hf O O O O O O O Hf O O Hf Hf Hf O O Hf O O O O Hf O O O O O O Hf Ge Ge O O O O O O O Ge O Ge", "tags": "100111011111110000011000110101110111101010111000010100011101000001110001222211122121211111112122112221212221222211121112211212122111221122112212111111111111", "positions_angstrom": [[5.822, 10.029, 12.542], [4.524, 10.298, 5.88], [1.972, 4.996, 6.426], [3.091, 0.275, 9.327], [5.303, 0.858, 10.517], [10.47, 1.506, 15.589], [3.104, 3.962, 6.996], [0.38, 5.581, 11.471], [5.886, 9.83, 10.945], [1.125, 8.96, 10.108], [8.065, 6.5, 12.155], [1.434, 10.029, 11.344], [7.076, 0.111, 14.625], [7.302, 4.25, 11.0], [4.598, 0.019, 7.518], [3.506, 0.895, 5.217], [0.924, 6.164, 6.891], [7.426, 4.479, 6.273], [9.435, 8.549, 8.59], [9.86, 0.11, 14.931], [8.749, 0.202, 9.847], [1.912, 10.171, 6.822], [0.801, 6.593, 8.46], [9.848, 1.529, 6.224], [0.532, 6.317, 12.925], [7.105, 7.248, 11.04], [3.828, 8.836, 5.656], [9.379, 9.101, 12.195], [4.62, 3.964, 6.329], [2.801, 0.411, 11.679], [3.285, 2.743, 10.326], [0.172, 7.782, 9.398], [3.237, 8.404, 8.174], [1.514, 7.968, 15.046], [5.645, 7.155, 11.694], [1.638, 4.871, 10.71], [6.809, 0.701, 13.148], [7.57, 10.186, 7.473], [9.74, 4.461, 11.772], [2.565, 8.672, 6.7], [0.233, 0.614, 11.402], [9.697, 3.078, 6.631], [8.232, 4.846, 12.242], [7.229, 8.869, 10.76], [4.54, 6.072, 12.124], [2.15, 1.126, 6.1], [9.974, 0.565, 7.537], [9.91, 5.659, 6.507], [6.497, 2.114, 6.86], [3.061, 4.337, 10.067], [7.138, 0.727, 6.29], [9.209, 0.021, 11.404], [8.919, 4.444, 6.979], [8.658, 4.427, 8.597], [4.135, 9.626, 8.803], [7.294, 4.799, 9.438], [4.924, 8.94, 9.993], [3.663, 1.208, 10.511], [6.092, 4.233, 8.475], [1.448, 9.13, 12.725], [2.488, 2.455, 6.996], [8.942, 10.105, 8.355], [6.124, 3.7, 6.932], [1.508, 7.546, 6.217], [8.492, 1.073, 5.445], [7.203, 6.427, 9.638], [8.133, 0.881, 12.24], [10.217, 6.804, 10.6], [3.309, 4.565, 8.461], [6.03, 0.002, 5.344], [0.724, 1.404, 5.367], [1.168, 1.897, 14.556], [3.597, 2.746, 20.965], [5.347, 3.863, 21.247], [0.1, 5.273, 20.765], [5.34, 5.234, 22.716], [8.808, 9.162, 19.17], [7.063, 0.182, 18.606], [8.787, 7.76, 17.645], [7.1, 1.28, 22.356], [7.098, 0.023, 20.774], [7.705, 9.522, 16.938], [1.846, 10.484, 22.728], [5.141, 3.463, 14.177], [7.094, 7.997, 20.957], [8.918, 6.443, 19.16], [1.82, 9.468, 19.036], [0.519, 1.324, 17.078], [10.346, 8.033, 13.559], [3.653, 10.408, 18.655], [1.615, 8.145, 17.16], [4.886, 2.645, 17.37], [3.585, 5.274, 20.765], [10.362, 5.095, 18.655], [8.851, 3.862, 21.249], [8.844, 5.236, 22.716], [2.97, 7.022, 18.046], [0.212, 6.644, 17.382], [8.852, 10.484, 22.726], [5.348, 10.485, 22.729], [5.345, 9.115, 21.256], [3.478, 5.239, 18.552], [3.594, 0.022, 20.772], [5.374, 4.384, 19.002], [0.1, 2.747, 20.967], [3.591, 6.525, 22.35], [1.848, 3.864, 21.253], [10.371, 0.138, 18.606], [0.099, 0.024, 20.768], [0.093, 7.998, 20.96], [5.351, 2.427, 22.776], [1.84, 7.677, 22.78], [6.948, 6.895, 17.678], [3.055, 9.642, 16.8], [4.208, 5.161, 10.837], [3.598, 1.277, 22.356], [3.445, 2.873, 13.158], [10.374, 9.174, 17.212], [3.29, 6.964, 12.605], [1.85, 2.426, 22.783], [5.345, 7.674, 22.778], [8.914, 8.094, 15.02], [8.837, 3.92, 19.153], [7.092, 6.527, 22.345], [4.074, 2.181, 15.487], [7.09, 5.273, 20.761], [3.032, 8.398, 13.859], [8.845, 9.115, 21.252], [0.099, 1.276, 22.356], [6.236, 1.929, 18.608], [3.907, 4.376, 16.884], [7.262, 5.23, 18.618], [7.101, 2.748, 20.962], [8.841, 7.677, 22.777], [7.901, 4.393, 13.775], [1.737, 4.34, 19.039], [1.843, 9.115, 21.253], [3.593, 7.998, 20.966], [8.598, 4.935, 16.81], [4.706, 8.444, 14.972], [1.844, 5.235, 22.727], [8.848, 2.427, 22.783], [8.78, 1.181, 18.635], [0.093, 6.529, 22.35], [4.471, 9.972, 15.754], [8.392, 9.75, 15.372], [5.365, 9.491, 19.178], [3.398, 1.791, 18.345], [9.276, 2.587, 15.408], [6.14, 2.132, 13.209], [3.438, 0.011, 14.295], [5.106, 5.218, 13.352], [5.317, 0.388, 16.945], [8.136, 3.888, 15.503], [6.452, 3.427, 15.854], [2.848, 1.72, 14.279]]}, "structure_after_r2SCAN": {"cell_angstrom": [10.5, 10.5, 28.0], "elements": "O Si O O O Si Si Si Si O O Si O O O O Si O O O O O O Si O Si O O O O O Si O O O O Si O O Si O O Si O Si Si O O O Si Si Si Si O Si Si O Si O O O Si Si O O O O O O O O O O Hf O O O Hf Hf Hf O O O Hf O O O O Hf Hf Hf Hf O Hf Hf O O O O O Hf Hf O O O Hf Hf Hf O O O O O O O Hf O O O O O O O Hf O O Hf Hf Hf O O Hf O O O O Hf O O O O O O Hf Ge Ge O O O O O O O Ge O Ge", "tags": "100111011111110000011000110101110111101010111000010100011101000001110001222211122121211111112122112221212221222211121112211212122111221122112212111111111111", "positions_angstrom": [[5.8, 9.954, 12.574], [4.524, 10.298, 5.88], [1.972, 4.996, 6.426], [3.102, 0.274, 9.331], [5.298, 0.813, 10.561], [10.431, 1.394, 15.583], [3.104, 3.962, 6.996], [0.378, 5.555, 11.464], [5.865, 9.777, 10.974], [1.12, 8.922, 10.135], [8.06, 6.445, 12.167], [1.42, 9.986, 11.379], [7.075, 0.037, 14.649], [7.316, 4.204, 10.992], [4.598, 0.019, 7.518], [3.506, 0.895, 5.217], [0.924, 6.164, 6.891], [7.426, 4.479, 6.273], [9.435, 8.549, 8.59], [9.833, -0.013, 14.934], [8.75, 0.176, 9.855], [1.912, 10.171, 6.822], [0.801, 6.593, 8.46], [9.848, 1.529, 6.224], [0.536, 6.303, 12.908], [7.098, 7.209, 11.066], [3.828, 8.836, 5.656], [9.388, 9.04, 12.185], [4.62, 3.964, 6.329], [2.792, 0.366, 11.686], [3.29, 2.72, 10.323], [0.158, 7.766, 9.408], [3.237, 8.404, 8.174], [1.473, 7.875, 15.074], [5.639, 7.112, 11.725], [1.641, 4.85, 10.701], [6.802, 0.617, 13.176], [7.57, 10.186, 7.473], [9.752, 4.425, 11.773], [2.565, 8.672, 6.7], [0.223, 0.572, 11.43], [9.697, 3.078, 6.631], [8.24, 4.792, 12.242], [7.216, 8.83, 10.783], [4.536, 6.019, 12.135], [2.15, 1.126, 6.1], [9.974, 0.565, 7.537], [9.91, 5.659, 6.507], [6.497, 2.114, 6.86], [3.065, 4.315, 10.066], [7.138, 0.727, 6.29], [9.204, -0.033, 11.412], [8.919, 4.444, 6.979], [8.658, 4.427, 8.597], [4.135, 9.626, 8.803], [7.296, 4.781, 9.444], [4.917, 8.914, 9.985], [3.664, 1.184, 10.538], [6.092, 4.233, 8.475], [1.448, 9.09, 12.76], [2.488, 2.455, 6.996], [8.942, 10.105, 8.355], [6.124, 3.7, 6.932], [1.508, 7.546, 6.217], [8.492, 1.073, 5.445], [7.189, 6.402, 9.655], [8.112, 0.801, 12.251], [10.194, 6.759, 10.58], [3.309, 4.565, 8.461], [6.03, 0.002, 5.344], [0.724, 1.404, 5.367], [1.14, 1.788, 14.56], [3.521, 2.667, 21.004], [5.271, 3.784, 21.285], [0.024, 5.194, 20.804], [5.264, 5.155, 22.754], [8.742, 9.085, 19.205], [6.988, 0.11, 18.639], [8.712, 7.665, 17.696], [7.024, 1.201, 22.395], [7.022, -0.056, 20.813], [7.634, 9.423, 16.963], [1.77, 10.405, 22.767], [5.106, 3.374, 14.167], [7.019, 7.918, 20.996], [8.833, 6.348, 19.198], [1.74, 9.38, 19.058], [0.458, 1.215, 17.08], [10.324, 7.991, 13.588], [3.576, 10.308, 18.696], [1.526, 8.052, 17.19], [4.798, 2.563, 17.4], [3.51, 5.195, 20.804], [10.291, 5.011, 18.692], [8.775, 3.783, 21.288], [8.768, 5.157, 22.755], [2.86, 6.924, 18.095], [0.111, 6.567, 17.416], [8.777, 10.405, 22.765], [5.272, 10.406, 22.768], [5.269, 9.036, 21.295], [3.392, 5.155, 18.605], [3.518, -0.057, 20.811], [5.298, 4.294, 19.038], [0.024, 2.668, 21.006], [3.515, 6.446, 22.389], [1.772, 3.785, 21.292], [10.294, 0.049, 18.634], [0.023, -0.055, 20.807], [0.018, 7.919, 20.999], [5.275, 2.348, 22.815], [1.764, 7.598, 22.819], [6.897, 6.763, 17.662], [3.022, 9.495, 16.839], [4.22, 5.129, 10.829], [3.523, 1.198, 22.395], [3.433, 2.743, 13.138], [10.294, 9.094, 17.228], [3.272, 6.891, 12.612], [1.774, 2.347, 22.822], [5.269, 7.595, 22.817], [8.864, 8.002, 15.01], [8.778, 3.834, 19.19], [7.016, 6.448, 22.384], [4.013, 2.144, 15.496], [7.014, 5.194, 20.8], [2.997, 8.299, 13.89], [8.77, 9.036, 21.291], [0.024, 1.196, 22.395], [6.156, 1.851, 18.64], [3.816, 4.297, 16.938], [7.195, 5.122, 18.649], [7.026, 2.669, 21.001], [8.765, 7.598, 22.816], [7.918, 4.319, 13.77], [1.657, 4.247, 19.082], [1.767, 9.036, 21.292], [3.517, 7.918, 21.005], [8.561, 4.782, 16.835], [4.675, 8.327, 14.994], [1.768, 5.156, 22.766], [8.773, 2.348, 22.822], [8.706, 1.092, 18.609], [0.017, 6.45, 22.389], [4.432, 9.84, 15.8], [8.36, 9.646, 15.413], [5.292, 9.403, 19.205], [3.324, 1.686, 18.357], [9.221, 2.459, 15.386], [6.137, 2.052, 13.23], [3.415, -0.084, 14.349], [5.085, 5.13, 13.342], [5.264, 0.31, 16.948], [8.096, 3.778, 15.5], [6.401, 3.343, 15.842], [2.823, 1.619, 14.289]]}, "run_times": ["melt and quench of 2 cells with the learned potential PET-MAD, 64 runs (156 atoms): 2,518 to 5,607 s each on 4 vCPUs (AMD EPYC, Intel Xeon).", "r²SCAN relaxation, 128 runs (156 atoms): 89 to 1,239 s each on 16 vCPUs (AMD EPYC, Intel Xeon).", "HSE06 single point, 3 runs (156 atoms): 444 to 1,556 s each on 16 vCPUs (AMD EPYC, Intel Xeon)."]}